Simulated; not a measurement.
{"formula": "KYb(BH4)4", "space_group": "C2/c", "property": "relaxed structure and formation energy", "method": {"name": "r²SCAN", "program": "dft", "known_error": "On compounds other than oxides and halides in our tests, it missed measured formation enthalpies by 0.06 eV per atom and volumes by 1.6% on average."}, "notes": ["DFT took every step of the relaxation. No distortion of lower symmetry was looked for, except any that an order of spins or orbitals brings, so the crystal may be unstable against one.", "The values with spin–orbit coupling rest on a further run, with no atom moved and the spins started along c. All the others leave it out.", "The hull is built from a list of measured and predicted phases of these elements, in the same method. Most of those were relaxed by a learned potential and then loosely by DFT, which in a few left the potential's cell as it was.", "The formation energy leaves out zero-point energy, which matters with so much hydrogen.", "A label such as B1 counts that element's sites, in the structure's order.", "The formation energy is relative to bcc K, fcc Yb, α-rhombohedral B and H₂ molecules.", "r²SCAN binds trivalent Yb too weakly, by about 0.6 eV for each Yb atom beyond its usual error, and divalent YbCl₂ by 0.4, in our tests against measurement. It also puts Yb's filled 4f levels too high, which narrows the gap of a compound of divalent Yb or closes it.", "Beside the open 4f shell of trivalent Ce, Eu or Yb, the gap in r²SCAN usually opens at the 4f levels, and was 4 to 8 times too narrow in our tests on five oxides.", "With spin–orbit coupling a gap in r²SCAN is usually too narrow, so it needn't be nearer the real one than the gap without.", "r²SCAN can choose the wrong magnetic order, or give one to a crystal that really has none."], "caution": "Some of these results are doubtful; see the notes after them.", "structure": {"cell": {"a": 8.298, "b": 12.412, "c": 9.612, "beta": 90.37}, "sites": [["K", "4a", 0, 0, 0], ["Yb", "4e", 0, 0.3659, 0.25], ["B", "8f", 0.0009, 0.2575, 0.0416], ["B", "8f", 0.237, 0.4817, 0.2508], ["H", "8f", 0.0053, 0.2087, 0.9344], ["H", "8f", 0.0201, 0.3545, 0.4807], ["H", "8f", 0.1084, 0.2283, 0.3805], ["H", "8f", 0.1285, 0.2509, 0.1086], ["H", "8f", 0.1407, 0.4905, 0.8403], ["H", "8f", 0.1468, 0.0391, 0.249], ["H", "8f", 0.1662, 0.4844, 0.1378], ["H", "8f", 0.2278, 0.1137, 0.7278]], "relaxed_in": "r²SCAN", "before_relaxation": {"source": "a measured one from the Crystallography Open Database", "space_group": "Cmcm", "cell": {"a": 8.434, "b": 12.445, "c": 9.645}, "sites": [["K", "4a", 0, 0, 0], ["Yb", "4c", 0, 0.3687, 0.25], ["B", "8f", 0, 0.2584, 0.0547], ["B", "8g", 0.2189, 0.4777, 0.25], ["H", "8f", 0, 0.201, 0.539], ["H", "8f", 0, 0.3459, 0.016], ["H", "8g", 0.166, 0.028, 0.25], ["H", "8g", 0.25, 0.3878, 0.25], ["H", "16h", 0.1113, 0.243, 0.121], ["H", "16h", 0.146, 0.498, 0.1527]]}}, "values": {"formation_energy_eV_per_atom": -0.31, "energy_above_hull_meV_per_atom": 31, "cohesive_energy_eV_per_atom": 3.26, "band_gap_eV": 0.91, "gap_is_direct": true, "least_direct_gap_eV": 0.91, "density_g_per_cm3": 1.82, "volume_Å3_per_atom": 11.25, "magnetic_order": "antiferromagnetic", "kind_of_order_is_decided_in_this_method": false, "net_moment_μB_per_formula_unit": 0.0, "formation_energy_with_spin_orbit_eV_per_atom": -0.315, "band_gap_with_spin_orbit_eV": 0.72, "dimensions_of_bonding": 3, "is_polar": false, "nearest_neighbours_Å": {"B–H": 1.2, "Yb–H": 2.23, "K–H": 2.67}, "neighbours": {"K": "8 H (6 at 2.67 to 2.75 and 2 at 3.08 Å)", "Yb": "12 H at 2.23 to 2.30 Å", "B1 and B2": "4 H at 1.20 to 1.24 Å", "H1": "1 B at 1.20 Å and 1 K at 2.67 Å", "H2, H3, H4, H5 and H8": "1 B at 1.23 to 1.24 Å and 1 Yb at 2.23 to 2.30 Å", "H6": "1 B at 1.20 Å and 2 K at 2.72 and 2.75 Å", "H7": "1 B at 1.23 Å, 1 Yb at 2.29 Å and 1 K at 3.08 Å"}, "shortest_distances_of_other_pairs_Å": {"Yb–B": 2.41, "K–B": 3.22}, "lowest_mixture_of_other_formulas": [{"formula": "Yb(BH4)2", "space_group": "Fddd", "share_of_atoms": 0.5, "formation_energy_eV_per_atom": -0.386, "structure_is_by_analogy": true}, {"formula": "KBH4", "space_group": "P4_2/nmc", "share_of_atoms": 0.218, "formation_energy_eV_per_atom": -0.455, "structure_is_from": "the Materials Project"}, {"formula": "H2", "share_of_atoms": 0.164}, {"formula": "K2B12H12", "space_group": "Fm-3", "share_of_atoms": 0.118, "formation_energy_eV_per_atom": -0.409, "structure_is_from": "the Materials Project"}], "energy_above_that_mixture_meV_per_atom": 31}, "measured": ["The calculation began from the structure of COD 2019203 (Wegner et al., Acta Crystallographica C, 2013, doi:10.1107/S0108270113027145)."], "notes_on_the_results": {"notes": ["The crystal's relaxation began in space group Cmcm with 44 atoms in the primitive cell, and didn't keep that symmetry.", "Through its 12 H, Yb shares faces with 4 B. Through its 4 H, each B shares a face with 1 Yb. That count leaves out K.", "Another structure of this formula, a measured one (COD 2019203) in space group Cmcm, is level with the crystal, and has nearly the same volume.", "The magnetic order is undecided, since the lowest states are too close to rank with confidence.", "The gap depends on the order: in r²SCAN and on the same k-points, another state, with a net moment of 1.0 μB per formula unit, has a gap that is 0.06 eV narrower.", "The band gap is direct, at the zone-boundary point k = (0, 1, 0). The conduction bands are as low at the zone-boundary point k = (0.5, 0.5, −0.5), to within 0.01 eV. Here k is in the reciprocal axes of the conventional cell."]}, "run_times": {"relaxation_and_ground_state": ["The learned potential PET-MAD, first guess at the structure, which DFT may not use (44 atoms): 18 s on 4 vCPUs (Intel Xeon).", "r²SCAN single point, 39 runs (spin-polarised): from 19 s (44 atoms, 32 k-points, light settings) to 8.0 min (88 atoms, 45 k-points) on 16 vCPUs (AMD EPYC), summing to 60 min.", "r²SCAN single point, 2 runs (44 atoms, 36 k-points, light settings): 22 to 26 s each on 4 vCPUs (AMD EPYC).", "r²SCAN relaxation, 11 runs (spin-polarised): from 62 s (44 atoms, 3×3×3 k-mesh, 6 steps) to 51 min (88 atoms, 24 k-points, 27 steps) on 16 vCPUs (AMD EPYC), summing to 2.3 h.", "r²SCAN single point with band energies, 3 runs (44 atoms, spin-polarised): from 67 s (24 k-points, bands at 14 k-points) to 5.1 min (80 k-points, bands at 177 k-points) on 16 vCPUs (AMD EPYC), summing to 9.7 min.", "r²SCAN+SOC single point with band energies, 2 runs (44 atoms, 24 k-points): 7.2 min (bands at 14 k-points) and 54 min (with a search for the band edges over many further k-points) on 16 vCPUs (AMD EPYC).", "Together these used 72 vCPU-hours."]}}